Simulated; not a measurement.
{"formula": "CsH", "space_group": "Pm-3m", "property": "spin–orbit splittings at the band edges", "method": {"name": "r²SCAN with spin–orbit coupling", "program": "dft", "known_error": "In our tests on 11 semiconductors with no atom heavier than tellurium, r²SCAN's split-off energies were typically 5% under the measured ones (in Carrier and Wei, arXiv:cond-mat/0403409), while its gaps are usually too narrow, and its spin splittings have had only one test against measurement (Sakano et al., arXiv:1205.3005)."}, "notes": ["The bands, and so the gap, were made self-consistent with spin–orbit coupling, with no atom moved.", "The crystal has an inversion, which with time reversal keeps every level twofold, so no band's spins are split.", "The remaining notes are on the crystal's structure and ground state.", "The gap in r²SCAN+rVV10 is typically 20 to 30% too narrow, by our tests."], "values": {"r²SCAN_gap_without_the_coupling_eV": 3.17, "r²SCAN_gap_with_the_coupling_eV": 3.16, "valence_top_at": "R", "conduction_bottom_at": "R", "valence_spin_splitting_meV": 0, "valence_spin_splitting_coefficient_α_eV_Å": 0, "conduction_split_off_energy_eV": 0.041, "conduction_spin_splitting_meV": 0, "conduction_spin_splitting_coefficient_α_eV_Å": 0}, "measured": ["Measured on CsH (Fm-3m): band gap 4.4 eV (at zero pressure)."], "structure": {"cell": {"a": 3.763}, "sites": [["Cs", "1a", 0, 0, 0], ["H", "1b", 0.5, 0.5, 0.5]], "relaxed_in": "r²SCAN+rVV10", "starting_structure": "a calculated one from the Materials Project"}, "ground_state": {"method": "r²SCAN+rVV10", "program": "dft", "energy_above_hull_meV_per_atom": 0, "magnetic_order": "none"}, "notes_on_the_results": {"notes": ["Without the coupling, the conduction edge at R is a threefold level. With it, the edge there is fourfold, counting spins, and a twofold level lies 41 meV higher, which is the split-off energy.", "Without the coupling, the valence edge isn't a threefold level that lies clear of the other bands, so it gets no split-off energy."]}, "run_times": {"this_property": ["r²SCAN single point, 2 runs (2 atoms): 4 s (256 k-points) and 5 s (686 k-points) on 4 vCPUs (AMD EPYC).", "r²SCAN single point with band energies, 4 runs (2 atoms, 256 k-points): from 4 s to 5 s (both of those: bands at 10 k-points) on 4 vCPUs (AMD EPYC), summing to 19 s.", "r²SCAN+SOC single point with band energies (2 atoms, 256 k-points, with a search for the band edges over many further k-points): 6 s on 4 vCPUs (AMD EPYC).", "Together these used 2.3 vCPU-minutes."]}}